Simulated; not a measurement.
{"formula": "SrNiPdSn2", "space_group": "I-4m2", "property": "Bader charges", "method": {"name": "r²SCAN, with Bader's analysis of the density", "program": "our DFT code", "known_error": "In our tests on over 100 crystals, our DFT code's and VASP's mean charges of an element differed by 0.01 e in the median, and by about 0.3 e at most, in perchlorates, where our DFT code's match a calculation with all the electrons."}, "notes": ["A Bader charge is not an oxidation state: in a salt it's usually smaller, and in an alloy it also counts how the atoms share the space.", "Our own script averages the atoms' charges, and gives any maximum of the density on a bond between two like atoms of a non-metal or metalloid to those atoms.", "Electrons between the atoms, as in an electride, count as an atom's unless the density has a maximum there.", "The values leave out spin–orbit coupling."], "structure": {"cell": {"a": 4.588, "c": 10.832}, "sites": [["Sr", "2a", 0, 0, 0], ["Ni", "2c", 0, 0.5, 0.25], ["Pd", "2d", 0, 0.5, 0.75], ["Sn", "4e", 0, 0, 0.3617]], "relaxed_in": "r²SCAN", "starting_structure": "a calculated one from the Alexandria database"}, "values": {"mean_charges_e": {"Sr": 1.43, "Ni": -0.4, "Pd": -0.82, "Sn": -0.1}, "mean_basin_volumes_Å3": {"Sr": 19.9, "Ni": 18.3, "Pd": 23.2, "Sn": 26.4}}, "ground_state": {"method": "r²SCAN", "program": "our DFT code", "energy_above_hull_meV_per_atom": 56, "magnetic_order": "none"}, "run_times": {"this_property": ["Our DFT code, r²SCAN single point with Bader charges (5 atoms, 864 k-points): 24 s on 4 vCPUs (AMD EPYC)."]}}